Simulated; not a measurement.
{"formula": "BaSnO3", "space_group": "Pm-3m", "property": "point defect", "of": {"defect": "Sb on Sn's site"}, "method": {"name": "r²SCAN supercell at one k-point, searched from several starting structures in PBEsol, relaxed in VASP, given its energies by single points in our DFT code, corrected for its size, and set against HSE06's band edges, with VASP's changes of energy in a larger supercell of 130 atoms", "program": "VASP 6.6.1 for the supercells' structures, with our DFT code for their energies, our DFT code for the band edges and the permittivity, and pydefect 0.10.1 for the correction", "known_error": "Twenty donors' levels were 0.15 eV from measured ones on average, but the seven deeper than 0.1 eV were 0.4 off and the worst 1.4; formation energies were 0.5 eV off for Schottky and Frenkel pairs, nearly all in halides, and a like calculation of neutral oxygen vacancies was 0.8 eV off; those tests had no larger supercell. All those tests but the oxygen vacancies' had VASP's energies for the supercells, and not our DFT code's. The cells weren't relaxed again in our DFT code, which would usually change the energies only slightly."}, "notes": ["Charges from +1 to −1 were calculated, in a supercell of 60 atoms whose images lie 10.1 Å apart. There, at one mean-value k-point, away from Γ, VASP relaxed seven defect structures with PBEsol, and then, with r²SCAN, the best at each charge that the defect held. A relaxation stops, often at its first step in the second functional, once it is predicted to gain under 4 meV more in the first or 8 meV in the second, and that gain is counted. One that runs out of steps may have up to 50 meV left. The size correction (after Kumagai and Oba) uses a static permittivity of 18.3.", "O₂ is taken as no richer than at 1000 K and 1 bar, and all else is at 0 K.", "The remaining notes are on the crystal's structure and ground state.", "The gap of an oxide of Zn, Cd, In or tetravalent Sn in r²SCAN is often half the real one."], "caution": "Some of these results are doubtful; see the notes after them.", "values": {"host_band_gap_eV": 2.51, "stable_charges": [1, 0], "further_charges_may_be_stable": true, "transition_levels": [{"charges": "+1/0", "above_valence_band_eV": 2.5, "below_conduction_band_eV": 0.01, "kind": "shallow donor"}], "formation_energy_with_fermi_level_at_valence_band_top_eV": {"+1": -2.82, "0": -0.31}, "formation_energy_with_fermi_level_in_mid_gap_eV": -1.56, "growth_for_these_energies": {"favours_the_defect": "most", "chemical_potentials_from_elements_at_0_K_eV": {"Sb": -0.75, "Sn": -1.72}, "in_equilibrium_with": ["solid Ba₄Sb₂O₉ (structure by analogy)", "solid Ba₂Sb₂O₅ from the Materials Project", "solid BaSb₂O₆ from the Materials Project"]}}, "structure": {"cell": {"a": 4.131}, "sites": [["Ba", "1a", 0, 0, 0], ["Sn", "1b", 0.5, 0.5, 0.5], ["O", "3c", 0, 0.5, 0.5]], "relaxed_in": "r²SCAN", "starting_structure": "a measured one from the Crystallography Open Database"}, "ground_state": {"method": "r²SCAN", "program": "our DFT code", "energy_above_hull_meV_per_atom": 0, "magnetic_order": "none"}, "notes_on_the_results": {"notes": ["Its formation energy is below zero at every Fermi level, so either the crystal takes up this defect in bulk, or a competing phase that would limit it isn't listed.", "Aligned by the mean electrostatic potential, HSE06's valence-band top lies 0.83 eV below r²SCAN's, and its conduction-band bottom 0.12 eV above r²SCAN's, whose gap is 1.56 eV with the supercell's settings. These values leave out spin–orbit coupling, which hardly changes the ground state's gap. Unless it is said below, a deep level stays put while those edges move, so its depth changes by that edge's shift.", "The formation energies and levels are from single points in our DFT code with r²SCAN, at the same k-point, on the structures that VASP relaxed: the perfect cell's and the defect's at charges of +1 and −1. The elements' energies are our DFT code's too, as the chemical potentials are. The structures, the spins, the orbitals that decide which states count, the band masses and the changes in the larger supercell are VASP's. So are r²SCAN's own gap and band edges above.", "With r²SCAN, VASP also relaxed the states that are stable or nearly so in a larger supercell, of 130 atoms whose images lie 13.1 Å apart, and corrected them likewise. That changed their energies by −0.02 eV at +1. The results include those changes, while the structures and any other state's energy are the first cell's. Counting from the valence-band top, the first cell alone gave (+1/0) shallow, under 0.01 eV from the conduction-band bottom by a hydrogen-like model.", "The level (+1/0) is shallow: no deeper state of its electron was found by a search that began in PBEsol, and a hydrogen-like model with a calculated band mass of 0.2 free-electron masses binds it by under 0.01 eV.", "At a charge of +1, it has 6 O at 2.00 Å, where Sn had 6 O at 2.07 Å.", "At a charge of −1 the extra electrons spread widely from each of the search's usual starting structures that settled in PBEsol, whose conduction band lies too low. So three distorted starting structures were relaxed again at a k-point where that band lies 1.35 eV higher. The lowest structure that kept those electrons localised wasn't the best at that charge back at the usual k-point. A DX centre isn't ruled out.", "With the Fermi level at the valence-band top, the formation energy is 4.19 eV at a charge of −1. By these runs that charge is never stable, and in a larger cell the defect may not keep it.", "Only the nearest neighbours are listed, so longer bonds may be left out. HSE06 often makes so wide a gap too narrow, by a few tenths of an eV or, in the widest, by over 2 eV, so levels may lie further from one edge or both than is given, and one just inside the true gap may be missed. The edges' error also passes into the formation energies of charged states, and of those with a shallow or localised carrier."]}, "run_times": {"this_property": ["Our DFT code, r²SCAN single point, 4 runs: from 4 s (5 atoms, 128 k-points) to 26 s (60 atoms, 1 k-point, charged cell) on 4 vCPUs, summing to 63 s.", "Our DFT code, HSE06 single point (5 atoms, 128 k-points): 8 s on 16 vCPUs (AMD EPYC).", "Our DFT code, r²SCAN single point with band energies (5 atoms, 256 k-points, bands at 4 k-points): 4 s on 4 vCPUs (AMD EPYC).", "Our DFT code, r²SCAN DFPT Γ-point phonons, permittivity and Born charges with their ground state (5 atoms, 256 k-points, further k-points of its own for the field's response): 19 s on 4 vCPUs (AMD EPYC).", "pydefect, finite-size charge corrections, 9 runs: 2 to 3 s each on 4 vCPUs (AMD EPYC), summing to 24 s.", "Its runs, timed or not, include those on the perfect crystal, and any on an element, but not those behind its hull of competing phases."]}}